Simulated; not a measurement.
{"formula": "CdSnSb2", "space_group": "I-42d", "property": "surface energy and work function", "of": {"face": "(0 0 1)", "termination": "half a plane of Sb, with CdSn at 1.61 Å beneath it as cut"}, "method": {"name": "r²SCAN+rVV10 on a slab", "program": "dft", "known_error": "In our r²SCAN tests, work functions were 0.2 eV too low on average and up to 0.7 (37 faces of 16 crystals), and five elements' mean surface energies within 21% of measurement; compounds' are untested."}, "notes": ["The surface stress is rough: in our test on one face of a metal, it went from 0.8 to 1.9 N/m with the mesh and the thickness.", "The cut leaves half of one plane on each side, and a face that ends in a whole plane can have very different values.", "The cut breaks 4.7 Cd–Sb (2.81 Å) and 4.7 Sn–Sb (2.82 Å) bonds per nm², for the two new faces together.", "The slab is bare and stoichiometric. A learned potential (PET-OMat) chose its cut and starting positions, from which r²SCAN+rVV10 relaxed it. A reconstruction may have been missed, and no other thickness was tried.", "The values leave out spin–orbit coupling."], "caution": "Some of these results are doubtful; see the notes after them.", "values": {"surface_energy_J_per_m2": 0.64, "work_function_eV": null, "tensile_surface_stress_averaged_over_directions_N_per_m": 0.7, "outer_atoms_move_out_from_slab_middle_A": {"Sb": 0.12}}, "structure": {"cell": {"a": 6.531, "c": 12.904}, "sites": [["Cd", "4a", 0, 0, 0], ["Sn", "4b", 0, 0, 0.5], ["Sb", "8d", 0.2481, 0.25, 0.125]], "relaxed_in": "r²SCAN+rVV10", "starting_structure": "a calculated one from the Materials Project", "slab": {"atoms": 32, "thickness_A": 12.9, "surface_cell": {"a": 6.53, "b": 13.06, "gamma": 90.0}}}, "ground_state": {"method": "r²SCAN+rVV10", "program": "dft", "energy_above_hull_meV_per_atom": 0, "magnetic_order": "none"}, "notes_on_the_results": {"notes": ["The crystal has next to no gap, but the slab has one of 0.44 eV, and its Fermi level is taken at the middle of that. So its levels are unreliable, and aren't given as values.", "Relaxing forms new Sb–Sb bonds of 2.90 Å.", "Another cut of this face gives 0.63 J/m², as the mean of its two sides.", "The remaining notes are on the crystal's structure and ground state.", "The ground state's bands, in r²SCAN+rVV10, touch or overlap only slightly, and that functional can close a real gap."]}, "run_times": {"this_property": ["The learned potential PET-OMat, first guess at the structure, which DFT may not use (8 atoms): 13 s on 4 vCPUs (AMD EPYC).", "The learned potential PET-OMat, screening and relaxations of candidate slabs, 4 runs (at most 112 atoms): from 23 s (1 face) to 4.0 min (13 faces) on 16 vCPUs (AMD EPYC), summing to 6.5 min.", "r²SCAN+rVV10 relaxation in a fixed cell, 6 runs (cell with vacuum): from 53 s (32 atoms, 18 k-points, 5 steps) to 3.2 min (48 atoms, 18 k-points, 6 steps) on 16 vCPUs (AMD EPYC), summing to 12 min.", "r²SCAN+rVV10 single point, 12 runs: from 25 s (8 atoms, 735 k-points) to 3.9 min (48 atoms, 35 k-points, cell with vacuum) on 16 vCPUs (AMD EPYC), summing to 20 min.", "r²SCAN+rVV10 single point with band energies, 3 runs (cell with vacuum): from 70 s (32 atoms, 45 k-points, bands at 14 k-points) to 2.2 min (32 atoms, 36 k-points, bands at 14 k-points) on 16 vCPUs (AMD EPYC), summing to 5.3 min.", "Together these used 12 vCPU-hours.", "These runs were for 6 cuts of its faces together."]}}